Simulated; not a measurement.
{"formula": "YCrRh4Ga2", "space_group": "P4/mmm", "property": "orbital make-up of the electronic states", "method": {"name": "r²SCAN, with Löwdin's projections of the states", "program": "our DFT code", "known_error": "In our tests on 61 crystals, our DFT code and VASP agreed within 0.05 eV on a centre and 1 point on a share nine times in ten, but another choice of orbitals often changes a share by 10 to 60% of itself, and typically moves a centre by 0.1 eV, or by 0.3 for an early metal's d and 0.7 for a metal's p."}, "notes": ["Our DFT code projects the states on free atoms' orbitals, made orthogonal by Löwdin's method, and our own script averages over energy, so counts and shares are approximate.", "A shell's centre is the mean energy of the middle 80% of its filled states, over all its element's atoms, and its marks are the means around their 10% and 90% points. Its count includes its share of the bonds, so a formally empty shell has one too.", "Energies are from the Fermi level, and states are counted down to −12 eV, or −17 for Y 4d, Cr 3d, Ga 4s and Ga 4p. A shell may have gaps between its marks, so its centre is a mean and needn't be a level. Weight in a distant band can pull a mark far out, and the centre too.", "Densities of states are of both spins, and are converged to about 5%, except beside narrow peaks and in dips. Those at the Fermi level are averaged over about 0.1 eV, so beside a steep edge they take in its tail.", "The rest of the states lies in shells that aren't named, such as most elements' outer s, or in no orbital, as between the atoms. Most metals' empty p shells aren't projected on, so their neighbours' counts and shares take in part of that weight.", "The d shell of Y is wide enough to take in part of the neighbours' states, so its weight in the filled states and at the Fermi level can be too high.", "The remaining notes are on the crystal's structure and ground state.", "r²SCAN puts the magnetic metals Cr, Fe and Co too low in energy beside many of their compounds, so one that has been made can seem unstable, most of all where that element is among its competing phases.", "r²SCAN can give a metal moments that are too large, or that the real one lacks, and can choose the wrong order."], "values": {"filled_shells": {"Y 4d": {"electrons_per_atom": 2.2, "centre_eV": -3.14, "lower_mark_eV": -6.6, "upper_mark_eV": -0.9}, "Cr 3d": {"electrons_per_atom": 4.8, "centre_eV": -2.03, "lower_mark_eV": -4.5, "upper_mark_eV": -0.6}, "Rh 4d": {"electrons_per_atom": 8.4, "centre_eV": -2.72, "lower_mark_eV": -4.5, "upper_mark_eV": -1.2}, "Ga 4s": {"electrons_per_atom": 1.1, "centre_eV": -7.05, "lower_mark_eV": -8.5, "upper_mark_eV": -1.7}, "Ga 4p": {"electrons_per_atom": 2.2, "centre_eV": -3.53, "lower_mark_eV": -5.3, "upper_mark_eV": -0.9}}, "states_at_the_fermi_level_per_eV_per_atom": 0.28, "mean_states_per_eV_per_atom_in_ranges_from_the_fermi_level": {"−1.5 to 0 eV": 0.78, "−0.3 to 0 eV": 0.45, "0 to 0.3 eV": 0.32, "0 to 1.5 eV": 0.5}, "shares_at_the_fermi_level_percent": {"Rh 4d": 59, "Cr 3d": 23, "Ga 4p": 9, "Y 4d": 6, "the rest": 4}, "states_at_the_fermi_level_per_eV_per_atom_of_its_element": {"Y 4d": 0.13, "Cr 3d": 0.52, "Rh 4d": 0.33, "Ga 4s": 0.004, "Ga 4p": 0.098}}, "structure": {"cell": {"a": 4.338, "c": 6.388}, "sites": [["Y", "1a", 0, 0, 0], ["Cr", "1d", 0.5, 0.5, 0.5], ["Rh", "4i", 0, 0.5, 0.2735], ["Ga", "1b", 0, 0, 0.5], ["Ga", "1c", 0.5, 0.5, 0]], "relaxed_in": "r²SCAN", "starting_structure": "a calculated one from the Open Quantum Materials Database"}, "ground_state": {"method": "r²SCAN", "program": "our DFT code", "energy_above_hull_meV_per_atom": 28, "magnetic_order": "antiferromagnetic"}, "notes_on_the_results": {"notes": ["Within 1.5 eV of the Fermi level the density of states, per eV and atom and averaged over about 0.1 eV, is highest (1.33) at −1.35 eV. Within 1.5 eV of the Fermi level it is lowest (0.17) at −0.35 eV."]}, "run_times": {"this_property": ["Our DFT code, r²SCAN single point with density of states (16 atoms, 200 k-points, 1,215-point k-mesh for the density of states, spin-polarised): 81 s on 16 vCPUs (Intel Xeon)."]}}